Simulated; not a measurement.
{"formula": "Nb5VRu4", "space_group": "P4/mmm", "property": "Bader charges", "method": {"name": "r²SCAN, with Bader's analysis of the density", "program": "our DFT code", "known_error": "In our tests on over 100 crystals, our DFT code's and VASP's mean charges of an element differed by 0.01 e in the median, and by about 0.3 e at most, in perchlorates, where our DFT code's match a calculation with all the electrons."}, "notes": ["Sites are numbered by element in the order of the structure's list, and are given only where an element's atoms differ by 0.05 e or more.", "A Bader charge is not an oxidation state: in a salt it's usually smaller, and in an alloy it also counts how the atoms share the space.", "Our own script averages the atoms' charges, and gives any maximum of the density on a bond between two like atoms of a non-metal or metalloid to those atoms.", "Electrons between the atoms, as in an electride, count as an atom's unless the density has a maximum there."], "caution": "The crystal's structure or ground state is in some doubt; see the notes after the results.", "values": {"mean_charges_e": {"Nb": 0.88, "V": 0.27, "Ru": -1.17}, "charges_of_unlike_sites_e": {"Nb1": 1.13, "Nb2": 1.17, "Nb3": 0.47, "Ru1": -1.14, "Ru2": -1.2}, "mean_basin_volumes_Å3": {"Nb": 14.2, "V": 12.3, "Ru": 18.5}}, "structure": {"cell": {"a": 3.162, "c": 15.744}, "sites": [["Nb", "1a", 0, 0, 0], ["Nb", "2g", 0, 0, 0.2005], ["Nb", "2g", 0, 0, 0.4036], ["V", "1d", 0.5, 0.5, 0.5], ["Ru", "2h", 0.5, 0.5, 0.1001], ["Ru", "2h", 0.5, 0.5, 0.2979]], "relaxed_in": "r²SCAN", "starting_structure": "a calculated one from the Alexandria database"}, "ground_state": {"method": "r²SCAN", "program": "our DFT code", "energy_above_hull_meV_per_atom": 71, "magnetic_order": "antiferromagnetic", "kind_of_order_is_decided_in_this_method": false}, "notes_on_the_results": {"notes": ["The remaining notes are on the crystal's structure and ground state.", "Started from a learned potential's guess instead, DFT relaxes the crystal into another form, with space group P4/mmm and 15.79 Å³ per atom, which is 4 meV per atom lower.", "The magnetic order is undecided, since the lowest states are too close to rank with confidence. DFT often gives a metal weak moments that the real one lacks, so this one's may not be real.", "The ground state leaves out spin–orbit coupling, which is strong on Ru, and can change or remove the moments, and with them the order and any gap."]}, "run_times": {"this_property": ["Our DFT code, r²SCAN single point with Bader charges (20 atoms, 288 k-points, spin-polarised): 73 s on 16 vCPUs (Intel Xeon)."]}}